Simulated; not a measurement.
{"formula": "Cs2SiP2", "space_group": "Ibam", "property": "Seebeck coefficient against doping and temperature", "of": {"carriers": "electrons"}, "method": {"name": "Boltzmann equation at a constant relaxation time, on r²SCAN's bands with spin–orbit coupling and without rVV10", "program": "The DFT code and BoltzTraP2 26.3.1", "known_error": "In our only tests with gaps over 1 eV in r²SCAN, on three oxides and TiCoSb, whose gaps reach 2.2 eV, it fell short of all 14 measured coefficients, typically by a third."}, "notes": ["BoltzTraP2 interpolated the bands from 324 k-points that symmetry leaves distinct, and misses further points near the edges by about 1 meV.", "Each mass is that of one parabolic band with as many electrons and the same conductivity or Seebeck coefficient.", "The values without an axis are for grains of all orientations side by side.", "While one sign of carrier conducts, the coefficient depends on how the relaxation time changes with energy, and not on its length. The second set of values has scattering in proportion to the density of states, which in doped crystals missed measurements by more, nearly always falling short, and sometimes had the wrong sign.", "The highest power factor is sought among the dopings of 10¹⁷ to 10²¹ per cm³ that give the coefficient the carriers' own sign, and leave the Fermi level within 0.5 eV of the gap.", "Doping only moves the Fermi level in the static crystal's bands, which is crude at 10²¹ per cm³. Phonon drag and polarons are left out, and whether the crystal can be so doped or so heated isn't calculated.", "The remaining notes are on the crystal's structure and ground state.", "The gap in r²SCAN+rVV10 is typically 20 to 30% too narrow, by our tests."], "caution": "Some of these results are doubtful; see the notes after them.", "structure": {"cell": {"a": 7.413, "b": 14.144, "c": 6.171}, "sites": [["Cs", "8j", 0.1624, 0.351, 0], ["Si", "4a", 0, 0, 0.25], ["P", "8j", 0.153, 0.0874, 0]], "relaxed_in": "r²SCAN+rVV10", "starting_structure": "a measured one from the Crystallography Open Database"}, "values": {"net_doping_per_cm3": [1e+18, 1e+19, 1e+20, 1e+21], "seebeck_coefficient_microvolt_per_K": {"300 K": [-615, -417, -226, -77], "600 K": [-702, -504, -308, -125], "900 K": [-745, -547, -349, -157]}, "seebeck_coefficient_with_scattering_by_density_of_states_microvolt_per_K": {"300 K": [-548, -351, -167, -52], "600 K": [-650, -452, -259, -99], "900 K": [-706, -508, -312, -132]}, "seebeck_coefficient_by_axis_microvolt_per_K": {"a": {"300 K": [-599, -401, -210, -66], "600 K": [-685, -487, -292, -114], "900 K": [-733, -534, -337, -150]}, "b": {"300 K": [-598, -400, -210, -57], "600 K": [-678, -480, -283, -98], "900 K": [-718, -520, -322, -131]}, "c": {"300 K": [-640, -442, -250, -90], "600 K": [-725, -527, -330, -140], "900 K": [-762, -564, -366, -169]}}, "conductivity_over_relaxation_time_1e18_per_ohm_m_s": {"300 K": [0.038, 0.37, 3.7, 31], "600 K": [0.032, 0.32, 3.2, 28], "900 K": [0.028, 0.28, 2.8, 25]}, "conductivity_over_relaxation_time_by_axis_1e18_per_ohm_m_s": {"a": {"300 K": [0.034, 0.34, 3.2, 22], "600 K": [0.025, 0.25, 2.4, 19], "900 K": [0.021, 0.21, 2.0, 17]}, "b": {"300 K": [0.034, 0.34, 3.2, 22], "600 K": [0.025, 0.25, 2.4, 18], "900 K": [0.019, 0.19, 1.9, 15]}, "c": {"300 K": [0.044, 0.45, 4.6, 49], "600 K": [0.046, 0.46, 4.7, 46], "900 K": [0.045, 0.45, 4.5, 43]}}, "undoped_seebeck_coefficient_microvolt_per_K": {"900 K": -161}, "undoped_seebeck_coefficient_with_scattering_by_density_of_states_microvolt_per_K": {"900 K": 420}, "undoped_seebeck_coefficient_by_axis_microvolt_per_K": {"a": {"900 K": -592}, "b": {"900 K": -373}, "c": {"900 K": 29}}, "undoped_conductivity_over_relaxation_time_1e18_per_ohm_m_s": {"900 K": 0.00049}, "undoped_conductivity_over_relaxation_time_by_axis_1e18_per_ohm_m_s": {"a": {"900 K": 0.00027}, "b": {"900 K": 0.00029}, "c": {"900 K": 0.00093}}, "undoped_carriers_of_each_sign_per_cm3": {"900 K": 9700000000000000.0}, "fermi_level_above_the_conduction_band_bottom_eV": {"300 K": [-0.12, -0.06, 0.01, 0.12], "600 K": [-0.3, -0.18, -0.05, 0.11], "900 K": [-0.5, -0.32, -0.14, 0.08]}, "conductivity_mass_in_electron_masses": {"300 K": [0.75, 0.75, 0.77, 0.92], "600 K": [0.88, 0.88, 0.89, 1.0], "900 K": [1.0, 1.0, 1.0, 1.1]}, "seebeck_mass_in_electron_masses": {"300 K": [2.6, 2.6, 2.6, 2.7], "600 K": [2.5, 2.5, 2.5, 2.4], "900 K": [2.3, 2.3, 2.3, 2.2]}, "highest_power_factor_over_relaxation_time_1e10_W_per_m_K2_s": {"300 K": 23, "600 K": 47, "900 K": 63}, "doping_at_that_power_factor_per_cm3": {"300 K": 3e+20, "600 K": 6e+20, "900 K": 8e+20}, "seebeck_coefficient_at_that_power_factor_microvolt_per_K": {"300 K": -141, "600 K": -168, "900 K": -176}, "gap_of_these_bands_eV": 1.62}, "ground_state": {"method": "r²SCAN+rVV10", "program": "dft", "energy_above_hull_meV_per_atom": 0, "magnetic_order": "none"}, "notes_on_the_results": {"notes": ["The bands have a gap of 1.62 eV, against a gap of 1.62 eV without spin–orbit coupling.", "Within 0.3 eV of their bottom, the conduction bands have minima at a point near k = (0.35, 0, 0.38) (4 valleys), at a point near k = (0, 0.01, 0.46) (2 valleys, 0.01 eV higher), at a point near k = (0.12, 0.01, 0.47) (4 valleys, 0.10 eV higher) and at the zone-boundary point k = (0, 1, 0) (one valley, 0.28 eV higher). Here k is in the reciprocal axes of the conventional cell. Valleys with a barrier of under 15 meV between them count as one.", "The undoped values hang on the gap, and the coefficient above all on the assumption that electrons and holes have the same relaxation time. At 900 K the two sets disagree even in its sign, so the bands alone don't settle it. At 900 K they hold only for a perfect crystal, since a real one's defects can outnumber so few carriers. At 900 K the coefficient can be tens of μV/K off, since the sums count no state over 18 kT from the Fermi level. At 300 and 600 K the gap is too wide for the sums to give them."]}, "run_times": {"this_property": ["r²SCAN single point, 2 runs (10 atoms): 7 s (32 k-points) and 10 s (135 k-points) on 4 vCPUs (AMD EPYC).", "r²SCAN single point with band energies, 3 runs (10 atoms, 32 k-points): from 10 s (bands at 23 k-points) to 19 s (bands at 49 k-points) on 4 vCPUs (AMD EPYC), summing to 43 s.", "r²SCAN+SOC single point with band energies, 3 runs (10 atoms, 32 k-points): from 11 s (bands at 30 k-points) to 40 s (bands at 172 k-points) on 16 vCPUs (AMD EPYC), summing to 87 s.", "BoltzTraP2, band interpolation and Boltzmann transport (10 atoms, 9 bands, 324 irreducible k-points): 4 s on 4 vCPUs (AMD EPYC).", "BoltzTraP2, band interpolation and search for valleys (10 atoms, 9 bands, 324 irreducible k-points): 3 s on 4 vCPUs (AMD EPYC).", "Together these used 28 vCPU-minutes."]}}